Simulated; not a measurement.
{"formula": "NH4Al(BH4)4", "space_group": "Fddd", "property": "lattice thermal conductivity", "of": {"temperature_K": 600}, "method": {"name": "the phonons' Boltzmann equation with three-phonon, four-phonon and isotope scattering, and wave-like tunnelling between branches, on forces from r²SCAN+rVV10", "program": "The DFT code, phono3py 4.13 and FourPhonon 1.3, with our own scripts for the force constants", "known_error": "In our tests near 300 K, some in PBEsol, crystals that were too anharmonic for this method or had imaginary modes came out at 0.3 to 4 times the measured value."}, "notes": ["An element's sites are numbered in the order in which the structure lists them.", "Wavevectors q are in the reciprocal axes of the conventional cell.", "The remaining notes are on the crystal's structure and ground state.", "In a crystal of molecules, the gap in r²SCAN+rVV10 was typically 35 to 45% narrower than by G₀W₀ in our tests."], "caution": "Some of these results are doubtful; see the notes after them.", "structure": {"origin_choice": 2, "cell": {"a": 9.834, "b": 11.232, "c": 15.732}, "sites": [["N", "8a", 0.125, 0.125, 0.125], ["H", "32h", 0.0207, 0.0464, 0.7927], ["H", "32h", 0.0132, 0.3405, 0.7987], ["H", "32h", 0.0549, -0.0095, 0.676], ["H", "32h", 0.0655, 0.0716, 0.1628], ["H", "32h", 0.1352, 0.2708, 0.9561], ["Al", "8b", 0.125, 0.125, 0.625], ["B", "32h", 0.0211, 0.3031, 0.9708]], "relaxed_in": "r²SCAN+rVV10", "starting_structure": "a measured one from the Crystallography Open Database"}, "values": {"conductivity_W_per_m_K": null}, "ground_state": {"method": "r²SCAN+rVV10", "program": "dft", "energy_above_hull_meV_per_atom": 6, "magnetic_order": "none"}, "notes_on_the_results": {"notes": ["The conductivity isn't settled, since at 600 K the calculated widths of its phonons are on average 61.9% of their frequencies, counting none as over 100%, and we trust this perturbation theory only up to 8%. Without four-phonon scattering, whose calculated rates are unsure once they are so high, the mean width would be 8.5%. The fitted force constants give no imaginary phonon.", "Much of the heat would pass by tunnelling between modes, which this method overestimates in a crystal of weakly bound layers, chains or molecules. The solution itself came to 3.89 W/(m K), as a mean over directions. That and the figures below may be far off, and count as no values. In our tests, crystals that were too anharmonic mostly came out at 0.4 to 0.9 times their measured conductivities, but CuI at 4 times. The force constants were fitted to the forces in 36 randomly displaced supercells, with Born charges found by perturbation theory with r²SCAN.", "By direction, the solution came to 4.03 W/(m K) along a, 3.58 along b and 4.06 along c. The lowest isn't settled, since much of it is tunnelling between modes, which this method overestimates across weakly bound layers or chains. The middle principal value, 4.03, may be too high, since 99% of it is tunnelling between modes, which this method overestimates across weakly bound chains or molecules.", "The heat capacity is 2.85 MJ/(m³ K). In displacements as large as classical thermal motion's, the cubic forces are 26% of the harmonic ones. The strongest bonds set that figure, which says little of a loosely held atom. Over all the modes, most of which carry little heat, the phonons' widths are on average 61.9% of their frequencies, and would be 8.5% without four-phonon scattering. Four-phonon collisions make 62% of the scattering of those that carry the heat.", "Half of the heat is carried by phonons below 36 cm⁻¹, and nine tenths below 103, in a spectrum that reaches 3340 and whose widest gap runs from 2569 to 3260. Half is carried by free paths of over 1.2 nm, in modes that hold 0.32% of the heat capacity. Half is carried by phonons that are faster than 2.6 km/s, and half by those that live longer than 0.57 ps. These medians follow whichever modes still carry the heat, so more scattering can raise them.", "By frequency, in steps of 20 cm⁻¹ from zero, the shares of the heat are 8, 54, 19, 7, 2, 3, 2, 1 and 1%, with 4% above 180. By branch, counted from the lowest at each wavevector, the first 6 carry 31, 39, 12, 3, 2 and 0%, and the other 150 together 13%.", "These are the 8 modes with the largest shares of the heat on this mesh of 180 wavevectors, each with its number of equivalent wavevectors, its frequency, speed and lifetime, and their joint share: branch 2 at q = (0, 0, 1/3), ×2, 21 cm⁻¹, 2.9 km/s, 2.8 ps, 7.3%; branch 2 at q = (0, 1/3, 1/3), ×4, 33 cm⁻¹, 2.7 km/s, 1.3 ps, 6.6%; branch 2 at q = (1/5, 0, 1/3), ×4, 27 cm⁻¹, 2.6 km/s, 1.1 ps, 4.3%; branch 2 at q = (1/5, 1/3, 0), ×4, 34 cm⁻¹, 2.7 km/s, 0.83 ps, 4.2%; branch 2 at q = (1/5, 1/3, 1/3), ×8, 35 cm⁻¹, 2.4 km/s, 0.58 ps, 3.8%; branch 2 at q = (0, 1/3, 0), ×2, 27 cm⁻¹, 2.6 km/s, 1.1 ps, 3.4%; branch 1 at q = (0, 0, 1/3), ×2, 19 cm⁻¹, 2.6 km/s, 1.6 ps, 3.4%; branch 1 at q = (1/5, 1/3, 1/3), ×8, 25 cm⁻¹, 2.3 km/s, 0.57 ps, 3.4%. The modes nearest Γ also stand for the longer waves that the mesh misses, so their shares, and those of the lowest frequencies, depend on the mesh. The four-phonon rates are sampled at random, so the lifetime and share of a mode that is scattered mostly that way can be far off.", "It would be 6% higher without four-phonon scattering, the same with one isotope of each element, and the same by relaxation times. Tunnelling between modes gives 99% of it, or 3.8 W/(m K), which is left out of the shares of the heat above. In grains of 100 nm, whose walls scatter every phonon, it is 3.89 W/(m K), or 100% as much. That includes 3.8 W/(m K) of tunnelling, which was calculated again with the walls' scattering added to the modes' widths. Of the heat in those grains, tunnelling aside, half is carried below 36 cm⁻¹ and nine tenths below 108, and the lowest three branches carry 82%. Tunnelling isn't calculated again for the mean values without four-phonon scattering and with one isotope of each element, but is held at 3.8 W/(m K).", "By the fitted force constants, the lowest optical mode at Γ is 52 cm⁻¹, with 58% of its kinetic energy on B, 31% on H (13% on H1) and 11% on N; and the lowest mode of the waves that double the cell, at the zone-boundary point q = (1, 0, 0), is 37 cm⁻¹, with 40% of its kinetic energy on B, 27% on Al, 20% on H and 14% on N. Under 40 cm⁻¹ the fit can be off by tens of cm⁻¹, and can hide a weak instability. A mode can be low because its atoms are heavy, so these shares needn't show which atom is held most loosely.", "At 600 K its phonons are strongly damped. Heat then also shifts their frequencies, which is left out, and can change the value by a third or more. The widths and the four-phonon share may be too high, and the conductivity too low, since the crystal has stiff bonds, with phonons up to 3340 cm⁻¹, and where such bonds swing, as in a molecular ion, this method can overstate four-phonon scattering. Hydrogen's zero-point motion is large, and its effect on the force constants is left out. In our test, r²SCAN gave LiH 1.5 times its measured conductivity, and NaH 3 times a pressed pellet's.", "In its harmonic spectrum, by frozen waves, a mode at Γ or on the zone's boundary is too soft, beside the calculation's noise, to be sure of its frequency or that it's real.", "The remaining notes are on the crystal's structure and ground state.", "Its volume ends 7% smaller and its cell's b ends 11% shorter than in the measured structure from which it began. The calculation leaves out thermal and zero-point expansion."]}, "run_times": {"this_property": ["Drawing of randomly displaced supercells: 6 s on 4 vCPUs (AMD EPYC).", "r²SCAN+rVV10 single point, 40 runs: from 5 s (208 atoms, 2 k-points) to 29 s (260 atoms, 6 k-points) on 16 vCPUs, summing to 9.8 min.", "r²SCAN DFPT permittivity and Born charges with their ground state (52 atoms, 3×3×3 k-mesh, further k-points of its own for the field's response): 6 s on 16 vCPUs (AMD EPYC).", "phono3py and FourPhonon, phonon Boltzmann transport with three-phonon scattering and randomly sampled four-phonon processes, after a fit of force constants to given forces (52 atoms, 180 three-phonon q-points): 30 min on 16 vCPUs (AMD EPYC).", "Together these used 11 vCPU-hours."]}}